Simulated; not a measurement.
{"material": "amorphous Hf₀.₉Y₀.₁O₁.₉₅ on monolayer WS₂", "family": "amorphous insulators on monolayer channels", "design": {"channel": "WS2", "host": "Hf", "guest": "Y", "share": 0.1, "nitrogen": 0}, "what": "one cell of amorphous Hf₀.₉Y₀.₁O₁.₉₅", "formula": "Hf32Y4O70", "method": "Quenched from the melt with the learned potential PET-MAD, which also gave the vibrations, and relaxed with its cell in r²SCAN (our DFT code). The gap with vibrations is from one snapshot, so its difference from the gap at rest is noisy. A gap is at Γ. It passes over one filled level for every 20 anions, and up to as many empty ones that are spread over fewer than ten atoms. The optical permittivity is from r²SCAN in VASP.", "check_against_measurements": {"summary": "This method failed its check, against 20 barriers for holes by photoemission on MoS₂ and WS₂ of one or more layers. A change of insulator was 1.31 eV off (root mean square), where 0.5 was allowed and predicting no change gives 1.28. The values were 1.0 eV off, and the worst, one each of TiO₂ and ZnO, 2.5 eV. Three changes of channel on silica were 0.95 eV off, against 0.57. Six conduction edges by internal photoemission were from 0.4 eV too low to 1.4 eV too high. These figures are from before hydrogen was tethered to the anions in the melt. The channel's gap, which the barrier for electrons subtracts, is unchecked, as are the density, the permittivity and the bonds.", "properties": {}}, "caveats": ["By our own rule, a cell is partly crystallised if its cations' strongest Bragg peak is over half a perfect crystal's. Glassy ones have 0.15 to 0.4 of it, and some lie between.", "The hybrid's gaps of these glasses can miss those of real films by about 2 eV either way. Silica's is 9.9 eV against a measured 8.9 (Afanas'ev and Stesmans, 2000)."], "quench_ps": 14.1, "partly_crystallised": false, "density_g_cm3": 8.259, "optical_permittivity_zz": 3.936, "gap_ev": {"r2scan": 4.515, "hse06": 5.623, "dielectric_dependent_pbe0": 6.426, "dielectric_dependent_pbe0_with_vibrations": 6.094}, "cations": {"Hf": {"anions_around": 6.469, "median_bond_angstrom": 2.107}, "Y": {"anions_around": 6.75, "median_bond_angstrom": 2.331}}, "largest_force_left_ev_angstrom": 0.054, "structure_from_learned_potential": {"lattice_angstrom": [[11.321, 0.0, 0.0], [0.0, 11.321, 0.0], [0.0, 0.0, 11.321]], "sites_fractional": [["O", 0.0813, 0.2115, 0.8357], ["Hf", 0.5874, 0.8934, 0.3495], ["Hf", 0.7366, 0.0627, 0.1265], ["Y", 0.3776, 0.634, 0.6264], ["Hf", 0.0214, 0.3603, 0.7487], ["Hf", 0.2121, 0.3507, 0.9718], ["O", 0.217, 0.924, 0.1911], ["O", 0.6492, 0.8126, 0.5087], ["O", 0.4288, 0.1736, 0.723], ["O", 0.8219, 0.6915, 0.4045], ["O", 0.7949, 0.7345, 0.1445], ["O", 0.6228, 0.0361, 0.9884], ["O", 0.2649, 0.3072, 0.796], ["Hf", 0.4342, 0.5999, 0.9137], ["O", 0.8829, 0.0764, 0.8184], ["Hf", 0.6074, 0.8605, 0.929], ["Hf", 0.864, 0.8235, 0.5114], ["Hf", 0.6824, 0.3671, 0.2449], ["Hf", 0.545, 0.8911, 0.6447], ["Hf", 0.9092, 0.3864, 0.0721], ["O", 0.3602, 0.8386, 0.6595], ["O", 0.1218, 0.2922, 0.6144], ["O", 0.4328, 0.7796, 0.9454], ["O", 0.3376, 0.4409, 0.6061], ["O", 0.4994, 0.419, 0.2669], ["Hf", 0.734, 0.6348, 0.7539], ["Hf", 0.629, 0.6653, 0.1425], ["O", 0.2833, 0.6511, 0.8208], ["O", 0.0634, 0.5284, 0.6734], ["Y", 0.9465, 0.8995, 0.7737], ["O", 0.8537, 0.7565, 0.6671], ["O", 0.2239, 0.8175, 0.0032], ["O", 0.4973, 0.5405, 0.7638], ["O", 0.714, 0.4115, 0.0622], ["O", 0.2969, 0.6935, 0.242], ["Hf", 0.5495, 0.1617, 0.5847], ["O", 0.0405, 0.8249, 0.4912], ["Hf", 0.0684, 0.8818, 0.0914], ["Hf", 0.9679, 0.1436, 0.964], ["O", 0.2521, 0.8896, 0.4213], ["O", 0.8701, 0.9827, 0.5855], ["O", 0.7288, 0.5626, 0.5929], ["O", 0.281, 0.0334, 0.8322], ["Hf", 0.2551, 0.09, 0.1218], ["Hf", 0.7068, 0.3177, 0.9039], ["O", 0.1335, 0.8017, 0.7482], ["O", 0.8845, 0.3081, 0.6426], ["O", 0.6611, 0.6583, 0.9536], ["O", 0.7227, 0.9637, 0.2763], ["Hf", 0.3491, 0.5166, 0.2188], ["O", 0.269, 0.0606, 0.5623], ["O", 0.0081, 0.7848, 0.9478], ["O", 0.089, 0.0143, 0.6812], ["O", 0.8133, 0.2057, 0.0363], ["O", 0.9058, 0.9957, 0.0772], ["O", 0.4905, 0.9495, 0.8188], ["O", 0.661, 0.4175, 0.4314], ["Hf", 0.6594, 0.6107, 0.4269], ["O", 0.9385, 0.5579, 0.0694], ["Hf", 0.4248, 0.3654, 0.7633], ["Hf", 0.1842, 0.8929, 0.5873], ["O", 0.4942, 0.5786, 0.4856], ["O", 0.0751, 0.5777, 0.3646], ["O", 0.5308, 0.2741, 0.9026], ["Hf", 0.7196, 0.379, 0.612], ["O", 0.7121, 0.4548, 0.7876], ["O", 0.5408, 0.3468, 0.6148], ["O", 0.7818, 0.8402, 0.889], ["O", 0.3884, 0.9967, 0.0448], ["O", 0.1019, 0.4698, 0.8895], ["O", 0.462, 0.6028, 0.0973], ["Hf", 0.208, 0.1538, 0.7063], ["Hf", 0.3693, 0.8328, 0.1288], ["Hf", 0.1612, 0.7366, 0.3593], ["O", 0.0554, 0.2819, 0.0614], ["O", 0.5049, 0.9961, 0.4908], ["O", 0.4338, 0.9416, 0.275], ["O", 0.3667, 0.4434, 0.9279], ["O", 0.5695, 0.7228, 0.3069], ["O", 0.8673, 0.3897, 0.2426], ["O", 0.5672, 0.8327, 0.1071], ["O", 0.2655, 0.1503, 0.2824], ["O", 0.8936, 0.3365, 0.8881], ["O", 0.3211, 0.2086, 0.0074], ["Hf", 0.3433, 0.0497, 0.3999], ["Hf", 0.8562, 0.7016, 0.986], ["Hf", 0.0892, 0.6295, 0.8124], ["Y", 0.1604, 0.4697, 0.5077], ["O", 0.8974, 0.6122, 0.8332], ["O", 0.3007, 0.4466, 0.3752], ["O", 0.4403, 0.2141, 0.451], ["O", 0.7067, 0.5545, 0.2596], ["O", 0.2359, 0.4437, 0.1196], ["O", 0.0345, 0.7724, 0.2275], ["Hf", 0.8123, 0.1301, 0.6586], ["Hf", 0.3014, 0.8571, 0.8449], ["O", 0.2254, 0.6685, 0.5186], ["O", 0.7113, 0.2074, 0.5246], ["Hf", 0.4562, 0.3992, 0.4516], ["O", 0.6683, 0.1971, 0.2175], ["Hf", 0.4472, 0.1102, 0.9049], ["Y", 0.9142, 0.6044, 0.2606], ["O", 0.6912, 0.2331, 0.7446], ["O", 0.1122, 0.049, 0.0252], ["O", 0.6508, 0.0264, 0.6663], ["O", 0.6008, 0.7599, 0.7492]]}, "structure_after_r2scan": {"lattice_angstrom": [[11.106, -0.044, 0.027], [-0.044, 11.368, 0.051], [0.027, 0.051, 11.446]], "sites_fractional": [["O", 0.0749, 0.1966, 0.826], ["Hf", 0.5868, 0.8958, 0.3543], ["Hf", 0.7303, 0.0634, 0.1275], ["Y", 0.38, 0.6344, 0.6286], ["Hf", 0.0339, 0.3544, 0.7519], ["Hf", 0.2184, 0.3587, 0.9788], ["O", 0.212, 0.9288, 0.1896], ["O", 0.6517, 0.8161, 0.5113], ["O", 0.4179, 0.1785, 0.7225], ["O", 0.8258, 0.6906, 0.4032], ["O", 0.7985, 0.7354, 0.1393], ["O", 0.6196, 0.0378, 0.9857], ["O", 0.2512, 0.3177, 0.7972], ["Hf", 0.4486, 0.6019, 0.9155], ["O", 0.8763, 0.068, 0.8201], ["Hf", 0.6055, 0.8634, 0.9285], ["Hf", 0.859, 0.8243, 0.5109], ["Hf", 0.682, 0.3676, 0.241], ["Hf", 0.5451, 0.8918, 0.6453], ["Hf", 0.9125, 0.3846, 0.0695], ["O", 0.3602, 0.8388, 0.6589], ["O", 0.1273, 0.2882, 0.6114], ["O", 0.4318, 0.78, 0.9487], ["O", 0.3386, 0.4429, 0.6077], ["O", 0.5004, 0.4221, 0.27], ["Hf", 0.7293, 0.6312, 0.7492], ["Hf", 0.6282, 0.6718, 0.1471], ["O", 0.2894, 0.6505, 0.8224], ["O", 0.0736, 0.5243, 0.6776], ["Y", 0.9446, 0.8939, 0.7729], ["O", 0.849, 0.756, 0.6643], ["O", 0.2213, 0.8203, 0.0053], ["O", 0.5053, 0.5401, 0.7629], ["O", 0.7157, 0.4072, 0.0597], ["O", 0.2999, 0.6992, 0.2443], ["Hf", 0.5485, 0.1628, 0.5873], ["O", 0.0398, 0.8249, 0.4909], ["Hf", 0.0599, 0.8821, 0.0926], ["Hf", 0.9648, 0.1404, 0.9601], ["O", 0.253, 0.8919, 0.4198], ["O", 0.8682, 0.9822, 0.5848], ["O", 0.7305, 0.5608, 0.5912], ["O", 0.2788, 0.0304, 0.8339], ["Hf", 0.2478, 0.0948, 0.12], ["Hf", 0.7076, 0.3149, 0.9014], ["O", 0.1332, 0.7982, 0.7493], ["O", 0.8915, 0.3073, 0.6456], ["O", 0.6534, 0.6553, 0.9547], ["O", 0.7229, 0.967, 0.28], ["Hf", 0.3502, 0.5231, 0.2246], ["O", 0.2691, 0.0597, 0.5601], ["O", 0.0028, 0.7876, 0.9505], ["O", 0.0893, 0.009, 0.68], ["O", 0.81, 0.2029, 0.0352], ["O", 0.8987, 0.9952, 0.0805], ["O", 0.488, 0.9493, 0.8182], ["O", 0.6648, 0.4168, 0.4306], ["Hf", 0.6633, 0.6064, 0.4247], ["O", 0.9388, 0.5565, 0.0664], ["Hf", 0.4199, 0.3682, 0.7627], ["Hf", 0.1861, 0.8914, 0.5856], ["O", 0.4959, 0.5792, 0.4862], ["O", 0.076, 0.5777, 0.365], ["O", 0.5287, 0.2724, 0.8983], ["Hf", 0.7248, 0.3772, 0.6128], ["O", 0.7183, 0.4523, 0.7871], ["O", 0.5422, 0.3469, 0.6167], ["O", 0.7783, 0.8353, 0.8857], ["O", 0.3863, 0.003, 0.0476], ["O", 0.0996, 0.4691, 0.8963], ["O", 0.4655, 0.5987, 0.099], ["Hf", 0.2093, 0.1497, 0.7049], ["Hf", 0.3654, 0.8403, 0.1294], ["Hf", 0.1605, 0.7389, 0.3621], ["O", 0.0607, 0.2768, 0.0584], ["O", 0.5051, 0.9975, 0.4924], ["O", 0.4354, 0.9465, 0.2754], ["O", 0.3744, 0.446, 0.9272], ["O", 0.5737, 0.7257, 0.3097], ["O", 0.8692, 0.3873, 0.2377], ["O", 0.568, 0.8374, 0.1068], ["O", 0.2631, 0.1505, 0.28], ["O", 0.8983, 0.3299, 0.8887], ["O", 0.3188, 0.2107, 0.0038], ["Hf", 0.343, 0.0531, 0.3981], ["Hf", 0.8525, 0.6949, 0.9813], ["Hf", 0.0924, 0.6252, 0.8126], ["Y", 0.1585, 0.4691, 0.5073], ["O", 0.8987, 0.6138, 0.8281], ["O", 0.3011, 0.4485, 0.3781], ["O", 0.4412, 0.216, 0.452], ["O", 0.7085, 0.555, 0.2567], ["O", 0.2377, 0.4515, 0.1232], ["O", 0.0351, 0.7714, 0.2297], ["Hf", 0.8169, 0.1289, 0.6607], ["Hf", 0.2982, 0.8542, 0.8457], ["O", 0.2275, 0.6702, 0.5189], ["O", 0.7131, 0.2081, 0.5279], ["Hf", 0.458, 0.3998, 0.4538], ["O", 0.6629, 0.1981, 0.2165], ["Hf", 0.4448, 0.1092, 0.9052], ["Y", 0.9172, 0.6054, 0.2561], ["O", 0.6926, 0.2324, 0.7438], ["O", 0.1078, 0.0451, 0.0212], ["O", 0.6494, 0.029, 0.6692], ["O", 0.5952, 0.7577, 0.7478]]}, "run_times": ["r²SCAN and HSE06 on the channel in our DFT code, 2 runs (3 to 12 atoms): 22 to 28 s each on 16 vCPUs (AMD EPYC, Intel Xeon).", "melt, quench and vibrations of the glass with PET-MAD, 6 runs (106 atoms): 2,317 to 2,906 s each on 4 vCPUs (AMD EPYC).", "r²SCAN relaxation of the glass in our DFT code, 6 runs (106 atoms): 122 to 735 s each on 16 vCPUs (AMD EPYC, Intel Xeon).", "levels of the glass in our DFT code, once with HSE06 and twice with dielectric-dependent PBE0, 6 runs (106 atoms): 489 to 1,132 s each on 16 vCPUs (AMD EPYC, Intel Xeon).", "melt and quench of the film with PET-MAD, 16 runs (124 atoms): 1,619 to 2,189 s each on 4 vCPUs (AMD EPYC).", "relaxation of the sheet on the film with PET-MAD and D3, 16 runs (160 atoms): 513 to 667 s each on 4 vCPUs (AMD EPYC).", "r²SCAN+rVV10 relaxation of the stack in our DFT code, 16 runs (160 atoms): 81 to 304 s each on 16 vCPUs (AMD EPYC, Intel Xeon)."]}